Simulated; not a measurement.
{"formula": "BaNd2FeS5", "space_group": "I4/mcm", "property": "band gap and magnetic moments under pressure", "method": {"name": "r²SCAN, from cells of slightly less and more volume with the shape and atoms relaxed, at 0 K", "program": "our DFT code", "known_error": "In our tests of r²SCAN on nine mostly stiff crystals without moments, the gap's dE/d ln V was on average 1.0 eV from the measured one and its dE/dP 7 meV per GPa, though a soft crystal's error per GPa can be many times that, and those tests say nothing of a magnet's slopes; none of those tests used our PAW files with 4f in the core."}, "notes": ["With 4f held in the core, the band edges are those of the other electrons, and the real crystal may have a 4f level between them.", "The remaining notes are on the crystal's structure and ground state.", "Nd is calculated as trivalent, with its 4f electrons held in the core, so their moment and levels are left out. Its PAW file is pslibrary's, regenerated with an added f projector that was set by agreement with VASP.", "r²SCAN can choose the wrong magnetic order, or give one to a crystal that really has none."], "caution": "Some of these results are doubtful; see the notes after them.", "values": {"gap_slope_with_pressure_meV_per_GPa": 3.7, "gap_slope_with_log_volume_eV": -0.25, "least_direct_gap_slope_with_log_volume_eV": -0.29, "log_moment_slope_with_log_volume": 0.02, "hydrostatic_bulk_modulus_GPa": 66.7}, "structure": {"cell": {"a": 7.89, "c": 13.5}, "sites": [["Ba", "4a", 0, 0, 0.25], ["Nd", "8h", 0.1619, 0.6619, 0], ["Fe", "4b", 0, 0.5, 0.25], ["S", "4c", 0, 0, 0], ["S", "16l", 0.1484, 0.6484, 0.3643]], "relaxed_in": "r²SCAN", "starting_structure": "a calculated one from the Materials Project"}, "ground_state": {"method": "r²SCAN", "program": "our DFT code", "energy_above_hull_meV_per_atom": 17, "band_gap_eV": 0.22, "magnetic_order_without_4f_moments": "antiferromagnetic"}, "notes_on_the_results": {"notes": ["With 1% less and more volume (steps of 0.01 in ln V), and the shape and atoms relaxed, in the same magnetic order, the pressure changes by +0.68 and −0.65 GPa, which is a bulk modulus of 66.7 GPa. Each 1% of volume changes a by 0.33% and c by 0.33%.", "The r²SCAN gap changes by +3 meV when squeezed and by −2 meV when stretched, so dE/d ln V is −0.25 eV and dE/dP is 3.7 meV per GPa.", "The least direct gap changes by +3 meV when squeezed and by −3 meV when stretched, so its dE/d ln V is −0.29 eV and its dE/dP is 4.3 meV per GPa.", "The integral of the spin density's size, which is 0.47 μB per atom, changes by −0.02% when squeezed and by +0.02% when stretched, so d ln m/d ln V is 0.02.", "A slope of under 1 eV in the volume is within the method's error, so even its sign is unsure.", "The remaining notes are on the crystal's structure and ground state.", "Calculated moments can open a gap as narrow as this crystal's in one that is really a metal, as r²SCAN's do in TaSe₂, though a real gap may also be wider."]}, "run_times": {"this_property": ["Our DFT code, r²SCAN relaxation in a fixed cell, 6 runs (36 atoms, 60 k-points, spin-polarised): from 49 s (1 step) to 1.8 min (4 steps) on 16 vCPUs (AMD EPYC), summing to 7.9 min.", "Our DFT code, r²SCAN single point with band energies, 3 runs (36 atoms, 60 k-points, spin-polarised): from 64 s (bands at 32 k-points) to 78 s (bands at 54 k-points) on 16 vCPUs (AMD EPYC), summing to 3.4 min.", "Together these used 3.0 vCPU-hours."]}}